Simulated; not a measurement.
{"formula": "Y2Cu4P5", "space_group": "I4/mmm", "property": "orbital make-up of the electronic states", "method": {"name": "r²SCAN, with Löwdin's projections of the states", "program": "our DFT code", "known_error": "In our tests on 61 crystals, our DFT code and VASP agreed within 0.05 eV on a centre and 1 point on a share nine times in ten, but another choice of orbitals often changes a share by 10 to 60% of itself, and typically moves a centre by 0.1 eV, or by 0.3 for an early metal's d and 0.7 for a metal's p."}, "notes": ["Our DFT code projects the states on free atoms' orbitals, made orthogonal by Löwdin's method, and our own script averages over energy, so counts and shares are approximate.", "A shell's centre is the mean energy of the middle 80% of its filled states, over all its element's atoms, and its marks are the means around their 10% and 90% points. Its count includes its share of the bonds, so a formally empty shell has one too.", "Energies are from the Fermi level, and states are counted down to −12 eV, or −17 for Y 4d and P 3p. A shell may have gaps between its marks, so its centre is a mean and needn't be a level. Weight in a distant band can pull a mark far out, and the centre too.", "Densities of states are of both spins, and are converged to about 5%, except beside narrow peaks and in dips. Those at the Fermi level are averaged over about 0.1 eV, so beside a steep edge they take in its tail.", "The rest of the states lies in shells that aren't named, such as most elements' outer s, or in no orbital, as between the atoms. Most metals' empty p shells aren't projected on, so their neighbours' counts and shares take in part of that weight.", "The d shell of Y is wide enough to take in part of the neighbours' states, so its weight in the filled states and at the Fermi level can be too high."], "values": {"filled_shells": {"Y 4d": {"electrons_per_atom": 2.2, "centre_eV": null, "lower_mark_eV": null, "upper_mark_eV": -0.9}, "Cu 3d": {"electrons_per_atom": 9.7, "centre_eV": -3.51, "lower_mark_eV": -5.0, "upper_mark_eV": -2.0}, "P 3p": {"electrons_per_atom": 3.9, "centre_eV": -3.72, "lower_mark_eV": -6.8, "upper_mark_eV": -0.9}}, "states_at_the_fermi_level_per_eV_per_atom": 0.25, "mean_states_per_eV_per_atom_in_ranges_from_the_fermi_level": {"−1.5 to 0 eV": 0.45, "−0.3 to 0 eV": 0.3, "0 to 0.3 eV": 0.32, "0 to 1.5 eV": 0.17}, "shares_at_the_fermi_level_percent": {"P 3p": 55, "Cu 3d": 22, "Y 4d": 13, "the rest": 10}, "states_at_the_fermi_level_per_eV_per_atom_of_its_element": {"Y 4d": 0.18, "Cu 3d": 0.15, "P 3p": 0.3}}, "structure": {"cell": {"a": 3.766, "c": 24.821}, "sites": [["Y", "4e", 0, 0, 0.1602], ["Cu", "8g", 0, 0.5, 0.0555], ["P", "2a", 0, 0, 0], ["P", "4d", 0, 0.5, 0.25], ["P", "4e", 0, 0, 0.3862]], "relaxed_in": "r²SCAN", "starting_structure": "a calculated one, made by putting other elements into a structure from the Materials Project or the Crystallography Open Database and relaxing it with the learned potential PET-OMat"}, "ground_state": {"method": "r²SCAN", "program": "our DFT code", "energy_above_hull_meV_per_atom": 42, "magnetic_order": "none"}, "notes_on_the_results": {"notes": ["Part of Y 4d lies far down, among the s bands, which pull its lower mark down to −10.2 eV, and can pull its centre too, which comes out at −3.54 eV, so neither is given as a value.", "Within 1.5 eV of the Fermi level the density of states, per eV and atom and averaged over about 0.1 eV, is highest (0.63) at the lower end of that range. Within 1.5 eV of the Fermi level it is lowest (0.11) at +1.00 eV."]}, "run_times": {"this_property": ["Our DFT code, r²SCAN single point with density of states (11 atoms, 10×10×10 k-mesh, 18×18×18 k-mesh for the density of states): 21 s on 16 vCPUs (AMD EPYC)."]}}